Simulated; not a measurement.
{"formula": "Sc2ZrAl3", "space_group": "Imma", "property": "Bader charges", "method": {"name": "r²SCAN, with Bader's analysis of the density", "program": "our DFT code", "known_error": "In our tests on over 100 crystals, our DFT code's and VASP's mean charges of an element differed by 0.01 e in the median, and by about 0.3 e at most, in perchlorates, where our DFT code's match a calculation with all the electrons."}, "notes": ["Sites are numbered by element in the order of the structure's list, and are given only where an element's atoms differ by 0.05 e or more.", "A Bader charge is not an oxidation state: in a salt it's usually smaller, and in an alloy it also counts how the atoms share the space.", "Our own script averages the atoms' charges, and gives any maximum of the density on a bond between two like atoms of a non-metal or metalloid to those atoms.", "Electrons between the atoms, as in an electride, count as an atom's unless the density has a maximum there."], "caution": "The crystal's structure or ground state is in some doubt; see the notes after the results.", "values": {"mean_charges_e": {"Sc": 1.25, "Zr": 0.73, "Al": -1.07}, "charges_of_unlike_sites_e": {"Al1": -1.14, "Al2": -1.04}, "mean_basin_volumes_Å3": {"Sc": 12.7, "Zr": 18.1, "Al": 24.0}}, "structure": {"cell": {"a": 4.289, "b": 8.373, "c": 12.882}, "sites": [["Sc", "4e", 0, 0.25, 0.1662], ["Sc", "4e", 0, 0.25, 0.4991], ["Zr", "4e", 0, 0.25, 0.8348], ["Al", "4a", 0, 0, 0], ["Al", "8h", 0, 0.0023, 0.6676]], "relaxed_in": "r²SCAN", "starting_structure": "a calculated one from the Alexandria database"}, "ground_state": {"method": "r²SCAN", "program": "our DFT code", "energy_above_hull_meV_per_atom": 32, "magnetic_order": "ferromagnetic", "kind_of_order_is_decided_in_this_method": false}, "notes_on_the_results": {"notes": ["The remaining notes are on the crystal's structure and ground state.", "The magnetic order is undecided, since the lowest states are too close to rank with confidence. DFT often gives a metal weak moments that the real one lacks, so this one's may not be real."]}, "run_times": {"this_property": ["Our DFT code, r²SCAN single point with Bader charges (12 atoms, 400 k-points, spin-polarised): 27 s on 16 vCPUs (AMD EPYC)."]}}